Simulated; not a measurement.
{"series": "Binding of SO₃²⁻, to give M(III) with 1 × sulfite, at a net charge of +1", "what_changes": "the element M", "about": "These values are gathered from the members' own records, and the series may have further members that aren't given here. A pair of members is compared in the methods that have both. The methods disagree on it if two put it in opposite orders, each by more than any stated margin, and it's otherwise too close to tell if one is within that margin. Signs are counted likewise. A percentage is null where the mean size is within the margin. Agreement between methods doesn't show that they're right.", "quantities": [{"quantity": "log₁₀ K of binding, with 12 outer waters", "methods_and_checks": ["Single points in def2-TZVPD and SMD water, with any CCSD(T) in a local approximation (DLPNO) and near its basis limit, on B3LYP-D4's structures and vibrations of the lowest forms that a learned potential proposed, at 25 °C. Any CCSD(T) has ωB97M-V's outer waters. All methods share their arrangements, which scatter by about 6 kJ/mol a solute, so small differences between members may be chance. Against 553 binding constants that were measured, or follow from measured constants, ωB97M-V's values with 12 outer waters were 2.5 powers of ten off on average (50% of their mean size), with a mean error of +1.8. The other methods' average misses were: PBE0-D3(BJ) 3.3, r²SCAN-D4 2.9, CCSD(T) 2.5 (on 131). Between like-charged cases that differ only in the ion or the ligand, the 2741 changes were off by 67% of their measured mean size, and 92% of the 1754 of a power of ten or more had the right sign. Within one oxidation state, the 2708 changes were off by 67% of their measured mean size, and 92% of the 1736 of a power of ten or more had the right sign. The check of ωB97M-V, whose marks were 2 powers of ten, 50% and 85%, was missed."], "members": [{"member": "Al", "note": "[Al(H₂O)₆]³⁺ + SO₃²⁻ ⇌ [Al(SO₃)(H₂O)₅]⁺ + H₂O.", "ωB97M-V": 8.9, "PBE0-D3(BJ)": 10.5, "r²SCAN-D4": 9.1}, {"member": "Fe", "note": "[Fe(H₂O)₆]³⁺ + SO₃²⁻ ⇌ [Fe(SO₃)(H₂O)₅]⁺ + H₂O.", "ωB97M-V": 10.5, "PBE0-D3(BJ)": 11.6, "r²SCAN-D4": 11.6}, {"member": "Ga", "note": "[Ga(H₂O)₆]³⁺ + SO₃²⁻ ⇌ [Ga(SO₃)(H₂O)₅]⁺ + H₂O.", "ωB97M-V": 9.3, "PBE0-D3(BJ)": 10.6, "r²SCAN-D4": 9.0, "CCSD(T)": 10.4}, {"member": "In", "note": "[In(H₂O)₆]³⁺ + SO₃²⁻ ⇌ [In(SO₃)(H₂O)₅]⁺ + H₂O.", "ωB97M-V": 8.7, "PBE0-D3(BJ)": 7.7, "r²SCAN-D4": 8.6, "CCSD(T)": 9.7}, {"member": "Ce", "note": "[Ce(H₂O)₈]³⁺ + SO₃²⁻ ⇌ [Ce(SO₃)(H₂O)₇]⁺ + H₂O.", "ωB97M-V": 5.8, "PBE0-D3(BJ)": 7.0, "r²SCAN-D4": 6.3}], "agreement": {"margin": 0.5, "all methods": {"on_each_member's_sign": {"agree": 5, "disagree": 0}, "on_each_pair's_order": {"agree": 7, "disagree": 0, "too_close_to_tell": 3}}, "PBE0-D3(BJ) against ωB97M-V": {"on_each_member's_sign": {"agree": 5, "disagree": 0}, "on_each_pair's_order": {"agree": 8, "disagree": 0, "too_close_to_tell": 2}, "mean_difference": 0.84, "mean_absolute_difference_as_percent_of_the_mean_size": 14.4, "mean_absolute_difference_in_changes_between_members_as_percent_of_their_mean_size": 54.0}, "r²SCAN-D4 against ωB97M-V": {"on_each_member's_sign": {"agree": 5, "disagree": 0}, "on_each_pair's_order": {"agree": 7, "disagree": 0, "too_close_to_tell": 3}, "mean_difference": 0.28, "mean_absolute_difference_as_percent_of_the_mean_size": 5.1, "mean_absolute_difference_in_changes_between_members_as_percent_of_their_mean_size": 34.0}, "CCSD(T) against ωB97M-V": {"on_each_member's_sign": {"agree": 2, "disagree": 0}, "on_each_pair's_order": {"agree": 1, "disagree": 0}, "mean_difference": 1.05, "mean_absolute_difference_as_percent_of_the_mean_size": 11.7, "mean_absolute_difference_in_changes_between_members_as_percent_of_their_mean_size": 16.7}}}, {"quantity": "log₁₀ K of binding, with no outer waters", "methods_and_checks": ["Single points in def2-TZVPD and SMD water, with any CCSD(T) in a local approximation (DLPNO) and near its basis limit, on B3LYP-D4's structures and vibrations of the lowest forms that a learned potential proposed, at 25 °C. Each species' form was chosen by ωB97M-V, allowing for outer waters, and so needn't be its lowest without them, or in another method. Against 553 binding constants that were measured, or follow from measured constants, ωB97M-V's values with no outer waters were 9.3 powers of ten off on average (185% of their mean size), with a mean error of +9.3. The other methods' average misses were: PBE0-D3(BJ) 10.0, r²SCAN-D4 10.1, LC-ωPBE-D3(BJ) 10.4, CCSD(T) 9.1 (on 188). Between like-charged cases that differ only in the ion or the ligand, the 2741 changes were off by 121% of their measured mean size, and 93% of the 1754 of a power of ten or more had the right sign. Within one oxidation state, the 2708 changes were off by 120% of their measured mean size, and 93% of the 1736 of a power of ten or more had the right sign. The check of ωB97M-V, whose marks were 2 powers of ten, 50% and 85%, was missed."], "members": [{"member": "Al", "note": "[Al(H₂O)₆]³⁺ + SO₃²⁻ ⇌ [Al(HSO₃)(OH)(H₂O)₄]⁺ + H₂O.", "ωB97M-V": 25.6, "PBE0-D3(BJ)": 26.6, "r²SCAN-D4": 26.7, "LC-ωPBE-D3(BJ)": 25.9, "CCSD(T)": 25.3}, {"member": "Fe", "note": "[Fe(H₂O)₆]³⁺ + SO₃²⁻ ⇌ [Fe(SO₃)(H₂O)₅]⁺ + H₂O.", "ωB97M-V": 28.9, "PBE0-D3(BJ)": 30.8, "r²SCAN-D4": 33.2, "LC-ωPBE-D3(BJ)": 29.5}, {"member": "Ga", "note": "[Ga(H₂O)₆]³⁺ + SO₃²⁻ ⇌ [Ga(SO₃)(H₂O)₅]⁺ + H₂O.", "ωB97M-V": 26.9, "PBE0-D3(BJ)": 28.2, "r²SCAN-D4": 28.8, "LC-ωPBE-D3(BJ)": 27.1, "CCSD(T)": 28.0}, {"member": "In", "note": "[In(H₂O)₆]³⁺ + SO₃²⁻ ⇌ [In(SO₃)(H₂O)₅]⁺ + H₂O.", "ωB97M-V": 24.5, "PBE0-D3(BJ)": 24.1, "r²SCAN-D4": 25.9, "LC-ωPBE-D3(BJ)": 23.2, "CCSD(T)": 25.5}, {"member": "Ce", "note": "[Ce(H₂O)₈]³⁺ + SO₃²⁻ ⇌ [Ce(SO₃)(H₂O)₇]⁺ + H₂O.", "ωB97M-V": 16.9, "PBE0-D3(BJ)": 16.7, "r²SCAN-D4": 18.3, "LC-ωPBE-D3(BJ)": 16.3}], "agreement": {"margin": 0.5, "all methods": {"on_each_member's_sign": {"agree": 5, "disagree": 0}, "on_each_pair's_order": {"agree": 9, "disagree": 0, "too_close_to_tell": 1}}, "PBE0-D3(BJ) against ωB97M-V": {"on_each_member's_sign": {"agree": 5, "disagree": 0}, "on_each_pair's_order": {"agree": 10, "disagree": 0}, "mean_difference": 0.72, "mean_absolute_difference_as_percent_of_the_mean_size": 3.9, "mean_absolute_difference_in_changes_between_members_as_percent_of_their_mean_size": 23.1}, "r²SCAN-D4 against ωB97M-V": {"on_each_member's_sign": {"agree": 5, "disagree": 0}, "on_each_pair's_order": {"agree": 10, "disagree": 0}, "mean_difference": 2.02, "mean_absolute_difference_as_percent_of_the_mean_size": 8.2, "mean_absolute_difference_in_changes_between_members_as_percent_of_their_mean_size": 26.1}, "LC-ωPBE-D3(BJ) against ωB97M-V": {"on_each_member's_sign": {"agree": 5, "disagree": 0}, "on_each_pair's_order": {"agree": 10, "disagree": 0}, "mean_difference": -0.16, "mean_absolute_difference_as_percent_of_the_mean_size": 2.4, "mean_absolute_difference_in_changes_between_members_as_percent_of_their_mean_size": 17.8}, "CCSD(T) against ωB97M-V": {"on_each_member's_sign": {"agree": 3, "disagree": 0}, "on_each_pair's_order": {"agree": 2, "disagree": 0, "too_close_to_tell": 1}, "mean_difference": 0.6, "mean_absolute_difference_as_percent_of_the_mean_size": 3.1, "mean_absolute_difference_in_changes_between_members_as_percent_of_their_mean_size": 58.3}}}, {"quantity": "the product's shortest bond from the centre to that ligand, in Å", "methods_and_checks": ["B3LYP-D4 in C-PCM water, with no outer waters. Each species' form was chosen by ωB97M-V, allowing for outer waters, and so needn't be its lowest without them, or in another method."], "members": [{"member": "Al", "note": "In [Al(HSO₃)(OH)(H₂O)₄]⁺.", "B3LYP-D4": 1.881}, {"member": "Fe", "note": "In [Fe(SO₃)(H₂O)₅]⁺.", "B3LYP-D4": 1.865}, {"member": "Ga", "note": "In [Ga(SO₃)(H₂O)₅]⁺.", "B3LYP-D4": 1.915}, {"member": "In", "note": "In [In(SO₃)(H₂O)₅]⁺.", "B3LYP-D4": 2.249}, {"member": "Ce", "note": "In [Ce(SO₃)(H₂O)₇]⁺.", "B3LYP-D4": 2.461}]}]}